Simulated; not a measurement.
{"formula": "SrY2PtO5", "space_group": "P4/mbm", "property": "elastic stiffness", "method": {"name": "r²SCAN, from the stresses under strains of about 1% with the atoms relaxed, at 0 K", "program": "dft", "known_error": "In our tests of r²SCAN on semiconductors and insulators without moments, the bulk modulus was typically 6% from the measured one (167 crystals), and the shear modulus 4%, mostly too high (57)."}, "notes": ["The constants are the independent ones, in Voigt's notation, with x along a and y in the plane of a and b.", "The first three moduli are a polycrystal's, as Hill's means of Reuss's and Voigt's bounds, and they give the sound speeds and the Debye temperature. The hydrostatic bulk modulus is a single crystal's, in the limit of zero pressure. The minimum conductivity is Cahill's estimate of what vibrations alone would carry in the same solid fully disordered, at high temperature, and isn't the crystal's.", "An elastically stable crystal can still have unstable vibrations.", "The values leave out spin–orbit coupling.", "The remaining notes are on the crystal's structure and ground state.", "In our tests on compounds of Rh, Ir, Pd, Pt or Au with oxygen or a halogen, the gap in r²SCAN was typically 30 to 50% narrower than HSE06's, which may itself be too wide.", "With spin–orbit coupling a gap in r²SCAN is usually too narrow, so it needn't be nearer the real one than the gap without."], "structure": {"cell": {"a": 6.474, "c": 5.832}, "sites": [["Sr", "2a", 0, 0, 0], ["Y", "4h", 0.1736, 0.6736, 0.5], ["Pt", "2d", 0, 0.5, 0], ["O", "2b", 0, 0, 0.5], ["O", "8k", 0.357, 0.857, 0.2576]], "relaxed_in": "r²SCAN", "starting_structure": "a calculated one from the Alexandria database"}, "values": {"bulk_modulus_GPa": 147, "shear_modulus_GPa": 47.8, "young_modulus_GPa": 129, "poisson_ratio": 0.35, "elastically_stable": true, "elastic_constants_GPa": {"C11": 216, "C12": 118, "C13": 92.5, "C33": 287, "C44": 25.3, "C66": 84.6}, "density_g_per_cm3": 7.34, "hydrostatic_bulk_modulus_GPa": 147, "bulk_modulus_bounds_GPa": [147, 147], "shear_modulus_bounds_GPa": [40.8, 54.8], "universal_anisotropy_index": 1.7, "bulk_over_shear_modulus": 3.08, "young_moduli_along_x_y_z_GPa": [144, 144, 236], "linear_compressibilities_along_x_y_z_per_TPa": [2.47, 2.47, 1.89], "longitudinal_sound_speed_km_per_s": 5.36, "transverse_sound_speed_km_per_s": 2.55, "mean_sound_speed_km_per_s": 2.87, "debye_temperature_K": 358, "minimum_lattice_thermal_conductivity_W_per_m_K": 1.0}, "ground_state": {"method": "r²SCAN", "program": "dft", "energy_above_hull_meV_per_atom": 52, "magnetic_order": "none"}, "run_times": {"this_property": ["r²SCAN relaxation in a fixed cell for the elastic constants, 5 runs (18 atoms, 5×5×5 k-mesh): from 6 s (1 step) to 20 s (5 steps) on 16 vCPUs (AMD EPYC), summing to 67 s."]}}